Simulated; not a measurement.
{"material": "amorphous SiO₂/largely crystalline HfO₂ with an oxide layer of 50% Ba and 50% V", "family": "dipole layers between amorphous silica and largely crystalline hafnia", "design": {"dopant": "Ba", "codopant": "V", "share": 50}, "added_cations_1e14_per_cm2": {"Ba": 3.63, "V": 3.63}, "method": "Learned potentials made this structure. NEP89 quenched the two films, and PET-MAD relaxed them, and then, with every mass set to 25 u, melted the middle of the stack at 5000 K, held it at 3200 K for 4.5 ps, cooled it to 1400 K in 9 ps and then to 100 K, and relaxed it. r²SCAN at 500 eV (PAW, Γ point, dipole correction) then relaxed it for up to 12 steps, towards 0.12 eV/Å. Atoms tagged 0 stayed where the potentials put them, and those tagged 2 moved as one body. The undoped stacks' and crystalline oxides' values were calculated beforehand in the DFT code, with the same PAW files. A threshold shift is the vacuum step of a blank, which is the same stack with a layer of HfO₂, less this stack's.", "check_against_measurements": "This method missed its check: for six elements, differences between mean shifts were 0.32 V off, where 0.25 was allowed and predicting no change gives 0.44. That supports a large change's direction, and not its size. The other quantities are unchecked. No measured shift was compared for Ba. No measured shift was compared for V.", "limits": "There is no silicon channel, gate metal or fixed charge, and the layer was put at the interface by hand. The potentials have no explicit long-range electrostatics. PET-MAD's energies favour large dipoles more than r²SCAN's do, so it probably exaggerates differences between layers. The slab's free faces can set its gap. The melt's height is fixed by an assumed volume for each oxide, which the added thickness mostly repeats.", "note": "This is one small glass. Its step scatters from glass to glass by 0.6 to 1.2 V, depending on the layer, so only the mean of many is a prediction. A state's shares are as the DFT code divides it among the atoms, and another division would give other shares.", "zero_of_the_shifts": "The blank only adds HfO₂ to HfO₂, which should shift nothing, yet its vacuum step lies 0.26 ± 0.05 V from that of the stack with no layer, for an unknown cause. So the zero of these shifts is unsure by about that much, and those from the blank were mostly more negative than the measured ones.", "threshold_shift_of_all_cells_V": {"mean": -0.621, "standard_error": 0.083, "cells": 127, "mean_from_the_stack_with_no_layer": -0.362}, "r2SCAN": {"vacuum_step_hafnia_less_silica_eV": -0.816, "slab_gap_eV": 2.639, "highest_filled_state_shares": {"O": 0.94, "Si": 0.0, "Hf": 0.05, "Ba": 0.01, "V": 0.0}, "lowest_empty_state_shares": {"O": 0.28, "Si": 0.0, "Hf": 0.01, "Ba": 0.01, "V": 0.69}, "threshold_shift_V": -1.57, "largest_force_left_eV_per_angstrom": 0.52, "dopants": {"Ba": {"effective_coordination_number": 5.74, "oxygen_bond_angstrom": 2.733, "share_of_its_oxygens_on_Si": 0.32, "share_of_its_oxygens_on_Hf": 0.42}, "V": {"effective_coordination_number": 3.83, "oxygen_bond_angstrom": 1.706, "share_of_its_oxygens_on_Si": 0.25, "share_of_its_oxygens_on_Hf": 0.44}}, "Si_O_Si_bridges": 44, "oxygens_on_one_Si": 8, "O_O_bonds": 0}, "structure_from_the_learned_potentials": {"cell_angstrom": [10.5, 10.5, 30.0], "elements": "O Si Si Si O O O Si O O O Si Si O Si O Si Si Si O Si O O Si O O O Si Si O O O O O Si O O Si O O Si O O O O Si O O Si O O O O Si O Si O O O Si Si O O Si O O O O O O O O Hf O O Hf O O O O Hf O O Hf Hf O Hf O O O Hf O Hf O O O O O Hf O Hf O O O Hf O O Hf O O Hf Hf O O Hf O O O O Hf Hf O O O O Hf O Hf O O Hf O O O Hf O O O Hf O Hf O O Hf O Ba O Ba O O O O V O O O Ba V Ba O O O O O V V", "tags": "1110001111100100011011100101100111000101100000110010101100000111001000012121221112122112221111122121211122121111212222112211112222121122222211211111111111111111111111", "positions_angstrom": [[1.983, 5.208, 11.488], [3.534, 5.164, 11.16], [6.784, 6.909, 9.147], [1.159, 3.825, 6.048], [6.919, 7.622, 6.064], [6.469, 1.469, 6.285], [9.887, 4.278, 9.992], [8.247, 4.299, 10.253], [3.435, 1.056, 10.895], [7.521, 0.586, 11.19], [5.131, 7.94, 12.94], [8.874, 3.632, 6.374], [10.361, 4.846, 8.549], [4.412, 4.71, 12.476], [3.841, 4.795, 5.852], [1.033, 4.197, 7.635], [7.846, 0.888, 6.963], [7.099, 1.351, 9.839], [4.365, 0.115, 9.979], [4.77, 3.497, 5.453], [7.574, 5.298, 15.164], [9.9, 0.864, 10.372], [4.345, 3.893, 15.05], [8.081, 8.376, 6.948], [1.217, 0.791, 8.285], [2.877, 7.799, 14.561], [1.856, 8.238, 7.466], [7.902, 3.381, 13.053], [0.478, 10.491, 9.516], [8.982, 2.022, 6.667], [10.392, 9.069, 8.918], [3.885, 6.778, 10.882], [6.391, 7.35, 10.636], [8.119, 4.464, 11.854], [2.26, 1.358, 7.182], [3.602, 4.779, 7.451], [3.718, 9.927, 8.676], [9.047, 0.667, 11.804], [2.317, 4.683, 5.26], [7.535, 2.908, 9.896], [5.262, 4.319, 13.792], [7.567, 8.204, 8.507], [1.594, 2.268, 6.034], [10.159, 4.002, 5.422], [4.715, 6.122, 5.53], [6.066, 3.047, 6.336], [1.346, 1.595, 12.436], [5.531, 1.145, 9.602], [0.318, 7.854, 7.941], [0.245, 6.421, 8.715], [2.817, 9.836, 12.85], [8.157, 9.908, 6.407], [1.492, 9.975, 10.695], [4.162, 3.597, 8.394], [9.456, 9.947, 12.715], [5.043, 7.838, 11.333], [7.372, 3.883, 5.812], [3.384, 2.216, 7.995], [7.768, 0.681, 8.548], [3.17, 9.232, 7.299], [5.41, 7.195, 6.54], [4.01, 4.176, 9.91], [7.612, 5.565, 9.485], [2.234, 0.486, 11.823], [5.585, 6.609, 8.055], [2.811, 0.039, 6.406], [4.809, 9.347, 10.85], [9.612, 7.793, 6.82], [8.996, 4.578, 7.696], [4.389, 8.449, 6.608], [5.712, 3.369, 7.908], [8.861, 2.087, 12.751], [4.192, 10.457, 24.312], [10.284, 3.57, 19.823], [5.664, 10.458, 22.927], [3.191, 0.009, 20.584], [2.899, 8.715, 24.684], [8.184, 6.957, 22.732], [6.944, 8.727, 21.134], [9.775, 10.224, 19.119], [0.411, 1.426, 19.53], [8.187, 3.458, 22.733], [7.014, 10.412, 19.061], [4.192, 3.458, 24.314], [6.776, 5.211, 23.218], [4.261, 1.919, 20.541], [0.66, 5.184, 18.813], [5.659, 6.959, 22.924], [0.093, 1.708, 24.735], [0.092, 8.709, 24.737], [5.797, 1.564, 19.274], [9.452, 8.613, 20.999], [8.453, 3.301, 20.679], [4.318, 5.251, 20.61], [1.716, 5.203, 20.907], [2.938, 10.459, 22.726], [5.34, 8.707, 24.74], [1.756, 7.076, 18.993], [9.444, 3.458, 24.315], [2.913, 1.373, 16.74], [1.525, 5.212, 23.213], [1.757, 10.271, 19.161], [9.485, 1.489, 20.938], [9.846, 6.611, 19.457], [1.529, 1.71, 23.211], [0.408, 6.961, 22.922], [0.738, 5.84, 16.842], [6.779, 1.708, 23.22], [2.494, 3.953, 18.546], [1.798, 1.713, 20.998], [5.704, 8.73, 19.446], [8.166, 6.985, 20.532], [5.664, 3.459, 22.927], [8.467, 6.567, 15.604], [1.528, 8.71, 23.21], [0.413, 10.46, 22.921], [0.09, 5.21, 24.737], [5.337, 5.209, 24.74], [4.302, 7.5, 18.758], [3.161, 3.726, 20.583], [9.442, 6.959, 24.314], [8.19, 10.452, 22.734], [5.089, 2.719, 17.827], [0.028, 8.373, 16.28], [9.475, 4.239, 17.551], [8.335, 10.332, 20.612], [2.936, 3.46, 22.73], [9.446, 10.456, 24.313], [8.15, 5.211, 24.688], [8.153, 1.71, 24.689], [0.406, 8.539, 19.639], [2.896, 5.214, 24.683], [4.277, 8.757, 20.956], [6.978, 1.719, 21.066], [6.777, 8.709, 23.217], [2.932, 6.968, 22.728], [0.411, 3.461, 22.922], [2.9, 1.711, 24.683], [4.189, 6.96, 24.312], [5.34, 1.708, 24.74], [3.239, 6.982, 20.448], [7.516, 2.884, 18.905], [8.15, 8.708, 24.69], [3.564, 3.291, 16.807], [4.516, 10.425, 18.965], [1.069, 7.728, 12.137], [1.74, 8.665, 21.109], [2.881, 8.909, 17.011], [6.266, 5.558, 14.23], [7.129, 7.418, 18.963], [7.004, 4.526, 16.471], [1.639, 3.307, 15.668], [10.287, 6.782, 15.784], [7.546, 5.111, 20.994], [0.302, 6.5, 14.223], [6.33, 3.113, 13.346], [0.758, 3.801, 13.203], [1.279, 1.726, 16.214], [8.833, 10.186, 15.254], [8.531, 4.21, 14.328], [0.284, 1.838, 17.593], [0.675, 0.649, 15.131], [8.273, 2.037, 16.347], [4.628, 9.669, 15.126], [3.928, 8.869, 13.885], [8.087, 3.381, 17.278]]}, "structure_after_r2SCAN": {"cell_angstrom": [10.5, 10.5, 30.0], "elements": "O Si Si Si O O O Si O O O Si Si O Si O Si Si Si O Si O O Si O O O Si Si O O O O O Si O O Si O O Si O O O O Si O O Si O O O O Si O Si O O O Si Si O O Si O O O O O O O O Hf O O Hf O O O O Hf O O Hf Hf O Hf O O O Hf O Hf O O O O O Hf O Hf O O O Hf O O Hf O O Hf Hf O O Hf O O O O Hf Hf O O O O Hf O Hf O O Hf O O O Hf O O O Hf O Hf O O Hf O Ba O Ba O O O O V O O O Ba V Ba O O O O O V V", "tags": "1110001111100100011011100101100111000101100000110010101100000111001000012121221112122112221111122121211122121111212222112211112222121122222211211111111111111111111111", "positions_angstrom": [[1.924, 5.156, 11.481], [3.483, 5.067, 11.2], [6.814, 6.877, 9.123], [1.159, 3.825, 6.048], [6.919, 7.622, 6.064], [6.469, 1.469, 6.285], [9.883, 4.26, 9.986], [8.249, 4.263, 10.271], [3.456, 0.983, 10.943], [7.512, 0.498, 11.161], [5.372, 7.934, 12.914], [8.874, 3.632, 6.374], [10.361, 4.846, 8.549], [4.242, 4.442, 12.516], [3.841, 4.795, 5.852], [1.033, 4.197, 7.635], [7.846, 0.888, 6.963], [7.092, 1.317, 9.846], [4.376, 0.063, 9.995], [4.77, 3.497, 5.453], [7.285, 4.714, 15.334], [9.926, 0.797, 10.386], [4.145, 3.104, 14.844], [8.081, 8.376, 6.948], [1.217, 0.791, 8.285], [2.881, 7.284, 14.032], [1.856, 8.238, 7.466], [7.856, 3.194, 12.965], [0.514, 10.461, 9.526], [8.982, 2.022, 6.667], [10.392, 9.069, 8.918], [3.976, 6.648, 11.004], [6.469, 7.315, 10.621], [8.111, 4.404, 11.881], [2.26, 1.358, 7.182], [3.602, 4.779, 7.451], [3.718, 9.927, 8.676], [9.036, 0.55, 11.782], [2.317, 4.683, 5.26], [7.53, 2.873, 9.918], [5.088, 3.834, 13.745], [7.567, 8.204, 8.507], [1.594, 2.268, 6.034], [10.159, 4.002, 5.422], [4.715, 6.122, 5.53], [6.066, 3.047, 6.336], [1.352, 1.393, 12.541], [5.525, 1.11, 9.615], [0.318, 7.854, 7.941], [0.245, 6.421, 8.715], [2.957, 9.711, 12.841], [8.157, 9.908, 6.407], [1.525, 9.897, 10.694], [4.162, 3.597, 8.394], [9.379, 9.779, 12.655], [5.117, 7.761, 11.319], [7.372, 3.883, 5.812], [3.384, 2.216, 7.995], [7.768, 0.681, 8.548], [3.17, 9.232, 7.299], [5.41, 7.195, 6.54], [3.985, 4.138, 9.914], [7.611, 5.517, 9.48], [2.277, 0.352, 11.86], [5.585, 6.609, 8.055], [2.811, 0.039, 6.406], [4.808, 9.239, 10.786], [9.612, 7.793, 6.82], [8.996, 4.578, 7.696], [4.389, 8.449, 6.608], [5.712, 3.369, 7.908], [8.915, 2.004, 12.629], [3.884, 9.09, 23.85], [10.034, 2.209, 19.366], [5.356, 9.091, 22.465], [2.887, -1.34, 20.138], [2.591, 7.348, 24.222], [7.876, 5.589, 22.27], [6.666, 7.373, 20.677], [9.466, 8.988, 18.677], [0.116, 0.122, 19.062], [7.879, 2.09, 22.271], [6.736, 9.061, 18.587], [3.884, 2.091, 23.852], [6.468, 3.843, 22.756], [3.984, 0.587, 20.056], [0.412, 3.858, 18.42], [5.351, 5.592, 22.462], [-0.215, 0.34, 24.273], [-0.216, 7.342, 24.275], [5.524, 0.215, 18.796], [9.167, 7.274, 20.453], [8.188, 1.938, 20.226], [4.036, 3.911, 20.244], [1.415, 3.831, 20.468], [2.63, 9.092, 22.264], [5.032, 7.339, 24.278], [1.498, 5.692, 18.576], [9.136, 2.09, 23.853], [2.721, 0.167, 16.566], [1.217, 3.845, 22.75], [1.472, 8.968, 18.708], [9.226, 0.157, 20.529], [9.553, 5.236, 18.982], [1.221, 0.342, 22.749], [0.1, 5.594, 22.46], [0.447, 4.678, 16.357], [6.471, 0.341, 22.758], [2.274, 2.701, 18.129], [1.512, 0.362, 20.538], [5.43, 7.379, 19.016], [7.89, 5.63, 20.064], [5.356, 2.092, 22.465], [8.162, 5.98, 15.83], [1.22, 7.343, 22.748], [0.105, 9.092, 22.459], [-0.218, 3.842, 24.275], [5.029, 3.842, 24.278], [4.035, 6.129, 18.347], [2.903, 2.377, 20.179], [9.134, 5.591, 23.852], [7.882, 9.085, 22.272], [4.928, 1.479, 17.389], [-0.083, 7.29, 16.85], [9.334, 2.933, 17.103], [8.058, 9.0, 20.154], [2.628, 2.093, 22.268], [9.138, 9.088, 23.851], [7.842, 3.843, 24.226], [7.845, 0.343, 24.227], [0.109, 7.226, 19.066], [2.588, 3.847, 24.221], [4.001, 7.412, 20.526], [6.689, 0.384, 20.574], [6.469, 7.341, 22.755], [2.624, 5.6, 22.266], [0.103, 2.093, 22.46], [2.592, 0.344, 24.221], [3.881, 5.593, 23.85], [5.032, 0.341, 24.278], [2.944, 5.648, 20.038], [7.394, 1.458, 18.385], [7.842, 7.34, 24.228], [3.365, 2.139, 16.472], [4.236, 9.073, 18.534], [0.923, 7.677, 12.215], [1.449, 7.322, 20.613], [2.685, 7.606, 16.679], [5.955, 5.055, 14.465], [6.847, 6.064, 18.509], [6.815, 3.689, 16.496], [1.546, 2.016, 15.322], [9.995, 5.979, 15.843], [7.275, 3.74, 20.509], [-0.052, 6.344, 14.272], [6.274, 2.844, 13.111], [0.859, 3.63, 13.333], [1.193, 0.395, 15.823], [8.739, 9.254, 15.218], [8.349, 3.88, 14.364], [-0.034, 0.427, 17.024], [0.794, -0.859, 14.81], [7.84, 1.144, 15.628], [4.475, 9.016, 15.257], [3.943, 8.548, 13.796], [7.84, 2.263, 16.851]]}, "run_times": ["melt and quench of 2 cells with the learned potential PET-MAD, 64 runs (166 atoms): 2,913 to 5,235 s each on 4 vCPUs (AMD EPYC, Intel Xeon).", "r²SCAN relaxation, 128 runs (166 atoms): 122 to 1,188 s each on 16 vCPUs (AMD EPYC, Intel Xeon).", "HSE06 single point, 4 runs (166 atoms): 581 to 1,053 s each on 16 vCPUs (AMD EPYC)."]}